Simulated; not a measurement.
{"formula": "NaLi2AsF6", "space_group": "R3", "property": "relaxed structure and formation energy", "method": {"name": "r²SCAN", "program": "dft", "known_error": "On oxides and halides in our tests, it missed measured formation enthalpies by 0.07 eV per atom and volumes by 1% on average. Its competing phases and elements may have used any of our builds. Put on one zero, their energies agreed within 0.13 meV per atom in nine of ten, but about one magnetic run in fifty ended in another state."}, "notes": ["A learned potential took the relaxation's first steps, and DFT finished it. No distortion of lower symmetry was looked for, except any that an order of spins or orbitals brings, so the crystal may be unstable against one.", "The hull is built from a list of measured and predicted phases of these elements, in the same method. Most of those were relaxed by a learned potential and then loosely by DFT, which in a few left the potential's cell as it was.", "A label such as Li1 counts that element's sites, in the structure's order.", "The formation energy is relative to bcc Na, bcc Li, black As (not its usual form) and F₂ molecules.", "Our list of phases has no other structure of this formula, so none was compared.", "The gap of a halide in r²SCAN is typically 25 to 35% too narrow, by our tests."], "values": {"formation_energy_eV_per_atom": -2.712, "energy_above_hull_meV_per_atom": 66, "cohesive_energy_eV_per_atom": 3.95, "band_gap_eV": 5.75, "gap_is_direct": false, "least_direct_gap_eV": 5.84, "density_g_per_cm3": 3.24, "volume_Å3_per_atom": 11.58, "magnetic_order": "none", "dimensions_of_bonding": 3, "is_polar": true, "nearest_neighbours_Å": {"Li–F": 1.84, "As–F": 1.87, "Na–F": 2.32}, "neighbours": {"Na": "6 F (3 at 2.32 and 3 at 2.34 Å)", "Li1": "6 F (3 at 1.93 and 3 at 2.14 Å) [LiF₆ octahedron, uneven bonds, angles 80 to 101°]", "Li2": "6 F (3 at 1.84 and 3 at 2.35 Å) [LiF₆ octahedron, uneven bonds, angles 64 to 108°]", "As": "3 F at 1.87 Å [AsF₃ trigonal pyramid]", "F1": "2 Li at 1.84 and 1.93 Å (142° apart) and 1 Na at 2.34 Å", "F2": "1 As at 1.87 Å, 2 Li at 2.14 and 2.35 Å and 1 Na at 2.32 Å"}, "shortest_distances_of_other_pairs_Å": {"Na–Li": 2.7, "Li–Li": 3.56}, "lowest_mixture_of_other_formulas": [{"formula": "NaAsF4", "space_group": "P2_1/c", "share_of_atoms": 0.6, "formation_energy_eV_per_atom": -2.515, "structure_is_by_analogy": true}, {"formula": "LiF", "space_group": "Fm-3m", "share_of_atoms": 0.4, "formation_energy_eV_per_atom": -3.171, "structure_is_from": "the Materials Project"}], "energy_above_that_mixture_meV_per_atom": 66}, "structure": {"cell": {"a": 5.428, "c": 13.611}, "sites": [["Na", "3a", 0, 0, 0], ["Li", "3a", 0, 0, 0.1983], ["Li", "3a", 0, 0, 0.7406], ["As", "3a", 0, 0, 0.5158], ["F", "9b", 0.0631, 0.343, 0.7896], ["F", "9b", 0.0882, 0.7019, 0.2705]], "relaxed_in": "r²SCAN", "before_relaxation": {"source": "a calculated one from the Alexandria database", "space_group": "R3", "cell": {"a": 5.453, "c": 14.215}, "sites": [["Na", "3a", 0, 0, 0], ["Li", "3a", 0, 0, 0.1987], ["Li", "3a", 0, 0, 0.7344], ["As", "3a", 0, 0, 0.5145], ["F", "9b", 0.0459, 0.3441, 0.785], ["F", "9b", 0.0805, 0.7042, 0.269]]}}, "notes_on_the_results": {"notes": ["Through its 6 F, Na shares a face with 1 Li, edges with 3 Li, and corners with 3 Li and 3 As. Through its 6 F, Li1 shares a face with 1 Na, and corners with 3 Na, 6 Li (Li–F–Li 141 to 142°) and 3 As. Through its 6 F, Li2 shares a face with 1 As, edges with 3 Na, and corners with 6 Li (Li–F–Li 141 to 142°). Through its 3 F, As shares a face with 1 Li, and corners with 3 Na and 3 Li.", "No moments survive from a start with parallel spins.", "The band gap is indirect, from a point near k = (0, 0.24, 1.49) to the zone-boundary point k = (0.5, 0, 0.5). The least direct gap lies at the zone-boundary point k = (0, 0, 1.5). Here k is in the reciprocal axes of the conventional cell."]}, "run_times": {"relaxation_and_ground_state": ["The learned potential PET-MAD, first guess at the structure, which DFT may not use (10 atoms): 12 s on 4 vCPUs (AMD EPYC).", "r²SCAN single point, 2 runs (10 atoms): 15 s (98 k-points, spin-polarised) and 21 s (7×7×7 k-mesh) on 4 vCPUs (Intel Xeon).", "r²SCAN relaxation (10 atoms, 98 k-points, 7 steps): 15 s on 4 vCPUs (Intel Xeon).", "r²SCAN single point with band energies, 3 runs (10 atoms, 98 k-points): from 10 s (bands at 47 k-points) to 16 s (bands at 92 k-points) on 4 vCPUs (Intel Xeon), summing to 38 s.", "Together these used 6.7 vCPU-minutes."]}}